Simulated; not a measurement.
{"formula": "Rb3TlCe2Se6", "space_group": "C2/m", "property": "relaxed structure and formation energy", "method": {"name": "r²SCAN+rVV10", "program": "dft", "known_error": "On compounds with a large volume per atom in our tests, it missed measured formation enthalpies by 0.06 eV per atom and volumes by 1.7% on average. Its competing phases and elements may have used any of our builds. Put on one zero, their energies agreed within 0.13 meV per atom in nine of ten, but about one magnetic run in fifty ended in another state."}, "notes": ["A learned potential took the relaxation's first steps, and DFT finished it. No distortion of lower symmetry was looked for, except any that an order of spins or orbitals brings, so the crystal may be unstable against one.", "The values with spin–orbit coupling rest on a further run, with no atom moved. All the others leave it out.", "The hull is built from a list of measured and predicted phases of these elements, in the same method. Most of those were relaxed by a learned potential and then loosely by DFT, which in a few left the potential's cell as it was.", "Without spin–orbit coupling, which lowers free atoms of Tl, Pb, Bi and Po, the cohesive energy is too high.", "A label such as Rb1 counts that element's sites, in the structure's order.", "The formation energy is relative to bcc Rb, hcp Tl, fcc Ce and trigonal Se.", "Our list of phases has no other structure of this formula, so none was compared.", "r²SCAN leaves the 4f electron of trivalent Ce at the Fermi level, which can make an insulator a metal. A partly filled 4f shell has several states in r²SCAN, and a calculation can end in one that is up to 0.1 eV per atom above the lowest.", "Without spin–orbit coupling, a narrow gap in r²SCAN+rVV10 of a compound of Sb, Te, Hg or Tl can be too wide as well as too narrow."], "caution": "Some of these results are doubtful; see the notes after them.", "values": {"formation_energy_eV_per_atom": -1.589, "energy_above_hull_meV_per_atom": 27, "cohesive_energy_eV_per_atom": 4.07, "band_gap_eV": 0.57, "gap_is_direct": true, "least_direct_gap_eV": 0.57, "density_g_per_cm3": 5.16, "volume_Å3_per_atom": 32.57, "magnetic_order": "none", "formation_energy_with_spin_orbit_eV_per_atom": -1.583, "band_gap_with_spin_orbit_eV": 0.5, "least_direct_gap_with_spin_orbit_eV": 0.5, "dimensions_of_bonding": 3, "is_polar": false, "nearest_neighbours_Å": {"Ce–Se": 2.88, "Tl–Se": 3.19, "Rb–Se": 3.28}, "neighbours": {"Rb1": "6 Se (2 at 3.28 and 4 at 3.53 Å) [RbSe₆ octahedron, angles 76 to 104°]", "Rb2": "6 Se (2 at 3.35, 2 at 3.45 and 2 at 3.56 Å) [RbSe₆ octahedron, angles 75 to 109°]", "Tl": "6 Se (2 at 3.19 and 4 at 3.23 Å) [TlSe₆ octahedron, angles 81 to 99°]", "Ce": "6 Se at 2.88 Å [CeSe₆ octahedron, angles 79 to 95°]", "Se1": "2 Ce at 2.88 Å (101° apart), 1 Tl at 3.19 Å and 3 Rb (1 at 3.28 and 2 at 3.45 Å)", "Se2": "2 Ce at 2.88 Å (99° apart), 1 Tl at 3.23 Å and 3 Rb (1 at 3.35, 1 at 3.53 and 1 at 3.56 Å)"}, "shortest_distances_of_other_pairs_Å": {"Rb–Rb": 4.0}, "lowest_mixture_of_other_formulas": [{"formula": "RbCeSe2", "space_group": "R-3m", "share_of_atoms": 0.667, "formation_energy_eV_per_atom": -2.017, "structure_is_from": "the Materials Project"}, {"formula": "RbTlSe2", "space_group": "I4/mcm", "share_of_atoms": 0.333, "formation_energy_eV_per_atom": -0.816, "structure_is_by_analogy": true}], "energy_above_that_mixture_meV_per_atom": 27}, "structure": {"cell": {"a": 7.648, "b": 13.169, "c": 8.158, "beta": 107.95}, "sites": [["Rb", "2a", 0, 0, 0], ["Rb", "4g", 0, 0.3482, 0], ["Tl", "2d", 0, 0.5, 0.5], ["Ce", "4h", 0, 0.1683, 0.5], ["Se", "4i", 0.1985, 0, 0.6962], ["Se", "8j", 0.2465, 0.1847, 0.2959]], "relaxed_in": "r²SCAN+rVV10", "before_relaxation": {"source": "a calculated one from the Alexandria database", "space_group": "C2/m", "cell": {"a": 7.74, "b": 13.376, "c": 8.293, "beta": 108.19}, "sites": [["Rb", "2a", 0, 0, 0], ["Rb", "4g", 0, 0.3455, 0], ["Tl", "2d", 0, 0.5, 0.5], ["Ce", "4h", 0, 0.1678, 0.5], ["Se", "4i", 0.1964, 0, 0.6955], ["Se", "8j", 0.2467, 0.1856, 0.3]]}}, "notes_on_the_results": {"notes": ["With a gap as narrow as this crystal's, r²SCAN+rVV10 can put the wrong valley lowest, as it does in Ge.", "Through its 6 Se, Tl shares edges with 6 Ce. Through its 6 Se, Ce shares edges with 3 Tl and 3 Ce. That count leaves out Rb.", "No moments survive from a start with parallel spins.", "The band gap is direct, at the zone-boundary point k = (0, 0, 0.5). Here k is in the reciprocal axes of the conventional cell.", "Spin–orbit coupling changes the gap by at most a third, and on average narrows the direct gaps by under a third of the least one, so the bands are taken not to be inverted by it.", "Its Ce comes out tetravalent, with no moment, which is doubtful in a compound without N, O, F or Cl: in our tests Ce was trivalent in all 30 such compounds that had a gap and a measured structure, though most of their formulas ask for that. So the real crystal, if it exists, may have moments on Ce, and then a narrower gap or none, whatever the method's usual error."]}, "run_times": {"relaxation_and_ground_state": ["The learned potential PET-MAD, first guess at the structure, which DFT may not use (12 atoms): 11 s on 4 vCPUs (AMD EPYC).", "r²SCAN+rVV10 single point, 2 runs (12 atoms): 32 s (32 k-points) and 51 s (3×3×3 k-mesh, spin-polarised) on 4 vCPUs (Intel Xeon).", "r²SCAN+rVV10 single point (12 atoms, 128 k-points): 13 s on 16 vCPUs (Intel Xeon).", "r²SCAN+rVV10 relaxation, 2 runs (12 atoms): 17 s (96 k-points, 2 steps) and 34 s (63 k-points, 6 steps) on 16 vCPUs (Intel Xeon).", "r²SCAN+rVV10 single point with band energies (12 atoms, 63 k-points, bands at 95 k-points): 31 s on 16 vCPUs (Intel Xeon).", "r²SCAN+rVV10 single point with band energies (12 atoms, 63 k-points, bands at 5 k-points): 45 s on 4 vCPUs (Intel Xeon).", "r²SCAN+rVV10+SOC single point with band energies, 2 runs (12 atoms, 32 k-points): 28 s (with a search for the band edges over many further k-points) and 30 s (bands at 11 k-points) on 16 vCPUs (Intel Xeon).", "Together these used 50 vCPU-minutes."]}}